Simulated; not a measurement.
{"formula": "In2SeS2", "space_group": "I4_1md", "property": "relaxed structure and formation energy", "method": {"name": "r²SCAN+rVV10", "program": "dft", "known_error": "On compounds with a large volume per atom in our tests, it missed measured formation enthalpies by 0.06 eV per atom and volumes by 1.7% on average. Its competing phases and elements may have used any of our builds. Put on one zero, their energies agreed within 0.13 meV per atom in nine of ten, but about one magnetic run in fifty ended in another state."}, "notes": ["A learned potential took the relaxation's first steps, and DFT finished it. No distortion of lower symmetry was looked for, except any that an order of spins or orbitals brings, so the crystal may be unstable against one.", "The hull is built from a list of measured and predicted phases of these elements, in the same method. Most of those were relaxed by a learned potential and then loosely by DFT, which in a few left the potential's cell as it was.", "The formation energy is relative to fcc In, trigonal Se and orthorhombic S₈.", "Our list of phases has no other structure of this formula, so none was compared.", "The gap in r²SCAN+rVV10 is typically 20 to 30% too narrow, by our tests."], "structure": {"cell": {"a": 7.324, "c": 11.245}, "sites": [["In", "8b", 0, 0.234, 0], ["Se", "4a", 0, 0, 0.6066], ["S", "8b", 0, 0.2499, 0.2194]], "relaxed_in": "r²SCAN+rVV10", "before_relaxation": {"source": "a calculated one, made by putting other elements into a structure from the Materials Project or the Crystallography Open Database and relaxing it with the learned potential PET-OMat", "space_group": "I4_1md", "cell": {"a": 7.49, "c": 11.578}, "sites": [["In", "8b", 0, 0.2334, 0], ["Se", "4a", 0, 0, 0.6123], ["S", "8b", 0, 0.2552, 0.216]]}}, "values": {"formation_energy_eV_per_atom": -0.669, "energy_above_hull_meV_per_atom": 70, "cohesive_energy_eV_per_atom": 3.5, "band_gap_eV": 2.11, "gap_is_direct": true, "least_direct_gap_eV": 2.11, "density_g_per_cm3": 4.1, "volume_Å3_per_atom": 30.16, "magnetic_order": "none", "dimensions_of_bonding": 3, "is_polar": true, "nearest_neighbours_Å": {"In–S": 2.47, "In–Se": 2.53}, "neighbours": {"In": "3 S (1 at 2.47 and 2 at 2.53 Å) and 1 Se at 2.53 Å [InS₃Se, with angles of 93, 100, 116 and 127°]", "Se": "2 In at 2.53 Å (101° apart)", "S": "3 In (1 at 2.47 and 2 at 2.53 Å)"}, "shortest_distances_of_other_pairs_Å": {"In–In": 3.43}, "lowest_mixture_of_other_formulas": [{"formula": "In2S3", "space_group": "I4_1/amd", "share_of_atoms": 0.667, "formation_energy_eV_per_atom": -0.772, "structure_is_from": "the Materials Project"}, {"formula": "In2Se3", "space_group": "I4_1/amd", "share_of_atoms": 0.333, "formation_energy_eV_per_atom": -0.674, "structure_is_by_analogy": true}], "energy_above_that_mixture_meV_per_atom": 70}, "notes_on_the_results": {"notes": ["Through its 1 Se and 3 S, In shares an edge with 1 In, and corners with 5 In (In–S/Se–In 100 to 101°).", "The relaxed crystal is itself among the listed phases, one from Alexandria.", "No moments survive from a start with parallel spins.", "The band gap is direct, at Γ."]}, "run_times": {"relaxation_and_ground_state": ["The learned potential PET-MAD, first guess at the structure, which DFT may not use (10 atoms): 11 s on 4 vCPUs (AMD EPYC).", "r²SCAN+rVV10 single point, 2 runs (10 atoms): 10 s (3×3×3 k-mesh, spin-polarised) and 11 s (5×5×5 k-mesh) on 4 vCPUs (AMD EPYC).", "r²SCAN+rVV10 relaxation (10 atoms, 3×3×3 k-mesh, 6 steps): 14 s on 4 vCPUs (AMD EPYC).", "r²SCAN+rVV10 single point with band energies, 2 runs (10 atoms, 32 k-points): 8 s (bands at 3 k-points) and 17 s (bands at 42 k-points) on 4 vCPUs (AMD EPYC).", "Together these used 4.7 vCPU-minutes."]}}